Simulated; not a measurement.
{"step": "Al(CH3)Cl* → Al(CH3)* + Cl*", "face": "IrAl(110)", "about": "Part of a network of reactions for the thermal atomic layer deposition of IrAl on itself. The slab was cut from the crystal at rev-vdW-DF2's lattice (a = 3.006 Å), and is 6.5 Å thick, with its lowest 50% of atoms held and Al and Ir outermost. In rev-vdW-DF2 it had the lowest surface energy, by only 1 to 3%, of 8 endings of 5 low-index faces that aren't polar, each in its smallest cell, at chemical potentials midway between those of the film's equilibria with its two neighbouring solids. In rev-vdW-DF2's tests of this slab with Cl, CO and an adatom, a finer k-mesh than the energies' moved an energy of adsorption by up to 0.04 eV (2.2%), a wider cell (where the site was the same) by 0.02 eV (1.0%), and more held layers by 0.08 eV (4.1%), where the percentages are of those energies' mean size.", "method": "Plane-wave PAW DFT in our DFT code. rev-vdW-DF2 made the structures and vibrations, from starts that learned potentials proposed, and r²SCAN+rVV10, optB88-vdW and RPBE are single points on those structures. optB88-vdW is close kin to rev-vdW-DF2, so their agreement shows little, and RPBE has no dispersion, so it binds large fragments too weakly. A star marks what is adsorbed. Each fragment is alone in its cell on a clean face, where a film that grows is crowded and rough. Energies are electronic, with no zero-point energy unless they say so. The slab is Al32Ir32, with its lowest 32 atoms held, in a cell of 1.02 nm² by 25 Å, with a dipole correction. Its k-mesh is 2×2 shifted for structures and 3×3 for energies, which are extrapolated from a Gaussian smearing of 0.2 eV. Each energy had a search for lower electronic states. rev-vdW-DF2's also tested for a magnet, and the other methods have spin only where it found one. Wavenumbers are with the slab held still, so by the reduced mass the stretch of a bond to one of its atoms is too low, by up to about half where that atom is much the lighter. Reactants and products are each at their lowest found, and apart, from runs that aren't among those timed here. Atoms count as bonded within 1.22 times the sum of their covalent radii plus 0.1 Å, and hollows of different stacking aren't told apart.", "search": "The learned potential PET-MAD began 18 scans and 40 guesses with the bonds half made, and refined the lowest, which it also tried at 24 other places. Another learned potential climbed from 32 copies of the lowest tops. DFT tried 1 of the lowest paths, and a lower one may exist. Moves between sites and conformers are taken to be faster than the step. One calculator jumped between all these structures, which is the likely cause of any warning on its trajectory's energy.", "known_errors": ["Against 15 barriers of small molecules on Ru, Rh, Ir and NiAl, derived from measurements (three are those of functionals that match molecular beams, one of them RPBE), the mean absolute error was 0.41 eV (46% of the mean size) in rev-vdW-DF2, 0.50 (55%) in r²SCAN+rVV10, 0.35 (39%) in optB88-vdW and 0.16 (18%) in RPBE. On average rev-vdW-DF2 put the 7 from the gas 0.56 eV (77%) too low, the 5 splittings on the surface 0.29 eV (31%) too low and the 3 recombinations 0.28 eV (22%) too high. In rev-vdW-DF2, 29 differences between them of over 0.2 eV (0.87 on average) were 58% off, and 86% had the right sign. So rev-vdW-DF2 missed our pass mark (0.2 eV and 25%, with differences under 50% off and 85% right in sign). RPBE met it. Trends between faces are barely tested. No measured case had a halogen, a precursor or a large ligand, or was on Mo or a silicide.", "In all 26 whole reactions that were checked against tabulated enthalpies (of metal halides, carbonyls and RuO₄), all four methods put the way from the gaseous precursor to the film too far uphill, by a mean 1.6 to 1.9 eV a molecule (47% to 57% of the mean size). Their spread doesn't show this error, and how it's shared among the steps is unknown.", "A random 162 steps were searched again on PET-MAD alone, about three times as hard and from another seed. In rev-vdW-DF2 its top was over 0.1 eV lower (about 14% of a typical barrier) in 24, and that much higher in 11. Only 10 of the lower ones were converged saddles that lead to the products, and those were at most 0.5 eV lower.", "As a test of the program alone, VASP made r²SCAN+rVV10 single points on the same structures for 1099 steps of smaller fragments without spin. Its barriers differed from our DFT code's by a mean 0.004 eV (0.6% of their mean size), and by at most 0.03."], "outcome": "The top is a saddle that was converged on DFT's forces, with a negative curvature along its mode. DFT relaxations from its two sides gave the structures before and after it. Those could stop at 0.05 eV/Å, so either may be a shelf and no true minimum.", "top_above_the_reactants_eV": {"rev-vdW-DF2": 0.19, "r²SCAN+rVV10": 0.14, "optB88-vdW": 0.23, "RPBE": 0.26, "range": "0.12 eV, 59% of their mean size (0.09 eV without RPBE)"}, "reaction_energy_eV": {"rev-vdW-DF2": 0.1, "r²SCAN+rVV10": 0.02, "optB88-vdW": 0.18, "RPBE": 0.16, "range": "0.16 eV, 139% of their mean size (0.16 eV without RPBE)", "signs": "too near zero to tell"}, "rates": {"about": "By transition-state theory, at kT/h over the highest in free energy of the top and the two sides, with no tunnelling, diffusion or count of equivalent paths. Where two fragments meet, a constant is per site, and is to be multiplied by both coverages. The adsorbate's atoms vibrate harmonically on a rigid slab, with imaginary modes and those under 50 cm⁻¹ raised to that, which understates the entropy of what is loosely bound.", "°C": [200, 300, 400], "forward": {"rev-vdW-DF2_zero_point_change_to_the_top_eV": -0.01, "rev-vdW-DF2_prefactor_over_the_top_at_300_°C_per_s": "2.7e+12", "log10_rate_constant_per_s": {"rev-vdW-DF2": [10.5, 10.8, 11.1], "r²SCAN+rVV10": [11.0, 11.3, 11.5], "optB88-vdW": [10.0, 10.5, 10.8], "RPBE": [9.8, 10.3, 10.6], "range": [1.2, 1.0, 0.9], "range_without_RPBE": [1.0, 0.8, 0.7]}}, "backward": {"rev-vdW-DF2_zero_point_change_to_the_top_eV": 0.0, "rev-vdW-DF2_prefactor_over_the_top_at_300_°C_per_s": "7.0e+11", "log10_rate_constant_per_s": {"rev-vdW-DF2": [10.8, 11.0, 11.1], "r²SCAN+rVV10": [10.5, 10.8, 10.9], "optB88-vdW": [11.3, 11.4, 11.4], "RPBE": [10.8, 11.0, 11.1], "range": [0.8, 0.6, 0.5], "range_without_RPBE": [0.8, 0.6, 0.5]}}}, "in_rev-vdW-DF2": {"apart": {"Al(CH3)Cl*": "Al to 2 Al and 2 Ir; Cl to 1 Al", "Al(CH3)*": "Al to 2 Al and 2 Ir", "Cl*": "Cl to 2 Al and 1 Ir"}, "along_the_path": {"before": {"eV_against_the_top_on_the_structures_mesh": -0.22, "parting_Al1–Cl6_Å": 2.29, "bonded": "Al to 2 Al and 2 Ir; Cl to 1 Al"}, "top": {"eV_against_the_top_on_the_structures_mesh": 0.0, "parting_Al1–Cl6_Å": 2.67, "bonded": "Al to 2 Al and 2 Ir; Cl to 1 Al"}, "after": {"eV_against_the_top_on_the_structures_mesh": -0.1, "parting_Al1–Cl6_Å": 3.29, "bonded": "Al to 2 Al and 2 Ir; Cl to 1 Al and 1 Ir"}}, "at_the_top": {"bonds_to_the_slab_Å": {"Al1–Ir(s)": [2.49, 2.55], "Al1–Al(s)": [2.76, 3.06], "Cl6–Al(s)": [2.4]}, "own_bonds_Å": {"Al1–C2": 1.95, "C2–H3": 1.1, "C2–H4": 1.1, "C2–H5": 1.1, "Al1–Cl6": 2.67}, "bader_charge_e": 0.58, "bader_charges_e": {"Al1": 2.01, "C2": -0.73, "H3": 0.01, "H4": 0.02, "H5": 0.02, "Cl6": -0.75}, "work_function_eV": {"clean": 5.22, "with_it": 5.07}, "d_band_centre_of_the_bonded_atoms_when_clean_eV": -1.69, "largest_move_of_a_slab_atom_Å": 0.13, "wavenumbers_cm-1": "87i 75 77 103 107 139 165 211 256 634 647 657 1168 1393 1395 2934 3017 3021", "structure_Å": "Al1 0.00 0.00 1.85; C2 -0.40 0.21 3.74; H3 -1.40 0.63 3.88; H4 -0.36 -0.77 4.26; H5 0.33 0.88 4.22; Cl6 2.39 -1.16 2.14; Al(s) -2.01 1.30 -0.06; Al(s) 1.52 -1.26 -0.09; Ir(s) 0.63 1.29 -0.19; Ir(s) -1.09 -1.17 -0.14"}}, "run_times": ["a search for a fragment's poses with the learned potential PET-MAD (70 atoms): 303 s on 16 vCPUs (AMD EPYC).", "a search for a step's saddles with the learned potential PET-MAD (70 atoms): 584 s on 16 vCPUs (Intel Xeon).", "rev-vdW-DF2 search for a saddle and its ends in our DFT code, with the learned potential PET-MAD choosing the steps (70 atoms): 411 s on 16 vCPUs (Intel Xeon).", "rev-vdW-DF2 relaxation of a slab in our DFT code (64 atoms): 18 s on 16 vCPUs (AMD EPYC).", "rev-vdW-DF2 single point on a slab in our DFT code, with a search for lower electronic states, 3 runs (64 to 70 atoms): 13 to 189 s each on 16 vCPUs (AMD EPYC).", "r²SCAN+rVV10 single point on a slab in our DFT code, with a search for lower electronic states, 2 runs (64 to 70 atoms): 79 to 1,186 s each on 16 vCPUs (AMD EPYC, Intel Xeon).", "optB88-vdW single point on a slab in our DFT code, with a search for lower electronic states, 2 runs (64 to 70 atoms): 30 to 34 s each on 16 vCPUs (AMD EPYC).", "RPBE single point on a slab in our DFT code, with a search for lower electronic states, 2 runs (64 to 70 atoms): 19 to 100 s each on 16 vCPUs (AMD EPYC, Intel Xeon).", "searches for saddles and their ends with a learned potential, and not DFT (70 atoms): 6 s on one shared H100.", "rev-vdW-DF2 force constants of an adsorbate by finite differences in our DFT code (70 atoms): 423 s on 16 vCPUs (AMD EPYC)."]}